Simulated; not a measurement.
{"formula": "MgHg2Br6", "space_group": "C2/m", "property": "Bader charges", "method": {"name": "r²SCAN+rVV10, with Bader's analysis of the density", "program": "our DFT code", "known_error": "In our tests on over 100 crystals, our DFT code's and VASP's mean charges of an element differed by 0.01 e in the median, and by about 0.3 e at most, in perchlorates, where our DFT code's match a calculation with all the electrons."}, "notes": ["Sites are numbered by element in the order of the structure's list, and are given only where an element's atoms differ by 0.05 e or more.", "A Bader charge is not an oxidation state: in a salt it's usually smaller, and in an alloy it also counts how the atoms share the space.", "Our own script averages the atoms' charges, and gives any maximum of the density on a bond between two like atoms of a non-metal or metalloid to those atoms.", "The values leave out spin–orbit coupling.", "The remaining notes are on the crystal's structure and ground state.", "The gap of a halide in r²SCAN+rVV10 is typically 25 to 35% too narrow, by our tests."], "structure": {"cell": {"a": 6.688, "b": 12.462, "c": 6.689, "beta": 103.31}, "sites": [["Mg", "2a", 0, 0, 0], ["Hg", "4h", 0, 0.15, 0.5], ["Br", "4i", 0.2678, 0, 0.7783], ["Br", "8j", 0.2226, 0.1595, 0.2415]], "relaxed_in": "r²SCAN+rVV10", "starting_structure": "a calculated one from the Alexandria database"}, "values": {"mean_charges_e": {"Mg": 1.71, "Hg": 0.72, "Br": -0.53}, "charges_of_unlike_sites_e": {"Br1": -0.63, "Br2": -0.47}, "mean_basin_volumes_Å3": {"Mg": 6.1, "Hg": 22.3, "Br": 36.4}}, "ground_state": {"method": "r²SCAN+rVV10", "program": "our DFT code", "energy_above_hull_meV_per_atom": 45, "magnetic_order": "none"}, "notes_on_the_results": {"notes": ["The remaining notes are on the crystal's structure and ground state.", "The crystal's relaxation began in space group C2/c with 18 atoms in the primitive cell, and ended within 0.03 Å of the higher symmetry of space group C2/m."]}, "run_times": {"this_property": ["Our DFT code, r²SCAN+rVV10 single point with Bader charges (9 atoms, 160 k-points): 9 s on 16 vCPUs (Intel Xeon)."]}}